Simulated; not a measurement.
{"material": "amorphous Sn₆₈Al₁₉Zn₇Ga₆ oxide", "family": "amorphous oxide semiconductors", "design": {"base": "Sn", "second": "Ga", "second_percent": 6, "third": "Zn", "third_percent": 7, "fourth": "Al", "fourth_percent": 19}, "nominal_atomic_percent": {"Al": 6.77, "Ga": 2.14, "O": 64.35, "Sn": 24.24, "Zn": 2.5}, "method": "One cell of this glass, which learned potentials quenched from the melt and DFT then relaxed. One cell's values scatter about the glass's. Springs kept the hot anions from pairing. So fast a quench leaves more disorder than a real glass has, and the composition may really crystallise or unmix. VASP then calculated the cells in r²SCAN+rVV10 at one k-point, without spin. A cell counts as relaxed if no force is over 0.15 eV/Å. A learned potential proposes how the ions follow a strain or a field, and directions in which it slides are pinned. That can leave one cell's modulus a fifth too high. The moduli are Voigt's averages, an upper bound. Neighbours are counted within 1.32 times the cation's usual distance to its three nearest anions, and their means are over the cations. The mean bond length averages each kind of bond's median. The formation energy is from the elements' crystals and molecules, whose runs had their own cutoff and k-meshes, with no correction. The electrons' responses are plain r²SCAN's. ε∞ is from our DFT code, by perturbation theory on a 3×3×3 mesh, with the cells as VASP had relaxed them. The ions' part of κ is VASP's, with Born charges from a finite field at one k-point. The spectrum is VASP's, of independent electrons on a 3×3×3 mesh, with the empty bands raised by HSE06's shift. Tauc's line is fitted where α is 30,000 to 200,000 per cm, and no gap is given where it ends well below the cells' lowest transitions. The index is at 633 nm, from our DFT code's ε∞, with that spectrum's dispersion.", "check_against_measurements": {"summary": "Against measurements on dense films and bulk glasses of oxides and oxynitrides, this method's mean error, and its root-mean-square error in a change, were: density 1% low and 5% (45 cases); Young's modulus 18% low and 21% (29 cases); index 1% high and 3% (34 cases); dielectric constant κ 3% low and 37% (76 cases); Tauc gap 13% low and 23% (31 cases, and 1 with no value). Over amorphous materials of all sorts, they were 1% high and 2% for 50 bond lengths, and 1% high and 13% for 53 coordination numbers. No formation energy or thermal conductivity was compared. Those cases had ε∞ from VASP's finite field at one k-point, so the index and κ with our DFT code's ε∞ haven't been compared with measurements.", "properties": {"density": {"bar": "met", "least_change_taken_as_resolved": "12%"}, "Young's modulus": {"bar": "missed, with an error in a change of 21% (23% among films), against a bar of 11% and 64% for predicting no change", "least_change_taken_as_resolved": "26%"}, "refractive index": {"bar": "missed, with an error in a change of 4.1% among films, against a bar of 3.5% and 19% for predicting no change", "least_change_taken_as_resolved": "7%"}, "dielectric constant κ": {"bar": "missed, with an error in a change of 37% (45% among films), against a bar of 15% and 90% for predicting no change", "least_change_taken_as_resolved": "57%"}, "mean bond length": {"bar": "missed, with an error in a change of 2.7% among films, against a bar of 2% and 22% for predicting no change", "least_change_taken_as_resolved": "4%"}, "mean coordination number": {"bar": "missed, with an error in a change of 13% (15% among films), against a bar of 10% and 69% for predicting no change", "least_change_taken_as_resolved": "17%"}}}, "atoms_in_the_cell": {"Al": 6, "Ga": 2, "O": 63, "Sn": 24, "Zn": 3}, "density_g_per_cm3": 6.01, "youngs_modulus_gpa": 142.193, "mean_coordination": 5.543, "mean_bond_length_angstrom": 2.021, "formation_energy_ev_per_atom": -1.972, "static_dielectric_constant": 13.103, "refractive_index": 2.044, "bulk_modulus_gpa": 127.643, "shear_modulus_gpa": 54.093, "electronic_dielectric_constant": 4.014, "hse06_gap_between_levels_at_gamma_ev": 2.738, "failures": [], "structure_from_the_learned_potential": {"cubic_cell_side_angstrom": 10.655, "positions_angstrom": {"Al": [[0.203, 8.932, 0.514], [10.462, 5.87, 0.953], [10.579, 6.04, 5.496], [8.528, 4.399, 6.239], [0.076, 8.778, 3.82], [4.275, 1.532, 0.607]], "Ga": [[2.833, 9.211, 5.143], [9.668, 1.219, 3.987]], "O": [[2.825, 7.689, 6.238], [8.815, 0.768, 2.206], [6.444, 5.218, 2.284], [1.5, 5.274, 5.314], [4.979, 1.288, 6.0], [5.392, 6.837, 4.358], [4.504, 9.614, 4.548], [1.612, 6.359, 7.931], [10.488, 1.456, 10.29], [7.466, 10.292, 6.891], [8.525, 3.315, 10.044], [10.004, 10.16, 4.7], [7.251, 4.766, 5.001], [9.265, 8.588, 7.864], [10.182, 7.665, 5.088], [7.802, 1.491, 4.538], [0.349, 4.125, 0.407], [4.701, 1.994, 9.551], [1.82, 9.859, 6.602], [3.975, 8.567, 1.976], [2.703, 2.418, 6.036], [7.503, 7.319, 9.68], [4.476, 4.753, 5.479], [0.853, 5.187, 2.541], [3.509, 7.937, 9.238], [6.783, 8.033, 1.695], [2.671, 3.304, 3.447], [4.077, 1.058, 2.442], [1.821, 8.524, 3.595], [0.971, 9.304, 9.524], [0.913, 7.288, 0.887], [9.791, 5.564, 6.956], [8.567, 2.748, 6.851], [8.81, 5.917, 1.518], [4.774, 6.378, 7.556], [7.779, 1.101, 9.006], [2.426, 1.193, 8.352], [3.538, 5.523, 2.265], [6.136, 9.802, 9.769], [5.414, 2.907, 3.675], [5.06, 6.872, 0.211], [10.2, 0.582, 7.581], [9.961, 8.65, 2.281], [0.152, 2.136, 5.249], [9.717, 4.701, 4.628], [7.48, 7.467, 6.545], [5.973, 4.688, 10.073], [8.206, 3.209, 2.262], [7.673, 8.87, 4.035], [3.594, 10.528, 0.251], [10.086, 6.037, 9.685], [7.432, 5.125, 7.568], [2.725, 2.423, 0.586], [0.46, 3.291, 8.05], [2.577, 5.224, 10.373], [9.078, 9.428, 0.066], [6.389, 10.426, 2.393], [2.32, 0.321, 4.23], [6.003, 2.082, 0.905], [3.31, 4.281, 8.07], [6.03, 2.853, 7.657], [0.093, 2.339, 2.762], [1.12, 10.287, 1.285]], "Sn": [[3.042, 5.701, 6.534], [8.662, 6.611, 8.269], [9.537, 2.133, 8.606], [6.97, 6.23, 0.648], [0.806, 3.706, 4.107], [7.95, 9.704, 9.022], [0.977, 4.837, 9.115], [6.574, 2.763, 9.689], [3.995, 2.323, 7.693], [1.966, 8.421, 8.078], [6.976, 1.528, 6.413], [3.786, 1.778, 4.355], [6.175, 6.02, 6.165], [4.675, 8.839, 10.614], [4.971, 4.935, 3.517], [1.2, 1.159, 6.72], [8.191, 9.487, 1.955], [8.597, 8.983, 5.833], [2.761, 10.216, 2.331], [6.853, 1.756, 2.699], [5.719, 8.618, 3.402], [2.285, 4.091, 1.467], [9.665, 2.533, 1.065], [4.313, 5.723, 9.416]], "Zn": [[2.368, 7.094, 2.198], [8.219, 4.931, 3.193], [1.641, 0.604, 10.101]]}}, "structure_relaxed_by_dft": {"cubic_cell_side_angstrom": 10.636, "positions_angstrom": {"Al": [[0.201, 8.915, 0.524], [10.446, 5.863, 0.942], [10.566, 6.031, 5.486], [8.518, 4.383, 6.222], [0.081, 8.762, 3.812], [4.272, 1.525, 0.598]], "Ga": [[2.831, 9.196, 5.141], [9.65, 1.218, 3.968]], "O": [[2.825, 7.67, 6.221], [8.803, 0.766, 2.188], [6.426, 5.181, 2.264], [1.501, 5.257, 5.304], [4.956, 1.263, 5.99], [5.383, 6.827, 4.355], [4.505, 9.609, 4.545], [1.593, 6.349, 7.914], [10.473, 1.452, 10.266], [7.443, 10.275, 6.884], [8.512, 3.323, 10.015], [9.992, 10.143, 4.687], [7.234, 4.763, 4.992], [9.267, 8.564, 7.851], [10.167, 7.656, 5.082], [7.782, 1.484, 4.523], [0.356, 4.112, 0.406], [4.697, 1.978, 9.52], [1.802, 9.843, 6.593], [3.973, 8.553, 1.976], [2.697, 2.436, 6.015], [7.488, 7.31, 9.657], [4.471, 4.737, 5.48], [0.852, 5.185, 2.539], [3.488, 7.93, 9.215], [6.779, 8.001, 1.705], [2.668, 3.291, 3.438], [4.077, 1.053, 2.433], [1.821, 8.504, 3.587], [0.963, 9.288, 9.519], [0.92, 7.274, 0.877], [9.777, 5.549, 6.942], [8.545, 2.732, 6.833], [8.797, 5.91, 1.513], [4.766, 6.368, 7.554], [7.759, 1.091, 9.018], [2.419, 1.194, 8.331], [3.543, 5.507, 2.267], [6.118, 9.773, 9.755], [5.406, 2.902, 3.678], [5.047, 6.864, 0.215], [10.17, 0.564, 7.556], [9.945, 8.629, 2.274], [0.141, 2.141, 5.238], [9.698, 4.692, 4.621], [7.469, 7.458, 6.532], [5.953, 4.68, 10.046], [8.201, 3.206, 2.265], [7.658, 8.871, 4.042], [3.581, 10.512, 0.242], [10.072, 6.016, 9.666], [7.425, 5.106, 7.564], [2.731, 2.424, 0.583], [0.449, 3.275, 8.018], [2.573, 5.216, 10.366], [9.06, 9.41, 0.065], [6.372, 10.407, 2.377], [2.307, 0.327, 4.224], [5.991, 2.089, 0.897], [3.279, 4.273, 8.061], [6.01, 2.868, 7.62], [0.11, 2.337, 2.743], [1.113, 10.275, 1.295]], "Sn": [[3.037, 5.692, 6.524], [8.656, 6.592, 8.257], [9.513, 2.114, 8.587], [6.955, 6.216, 0.647], [0.808, 3.698, 4.101], [7.931, 9.673, 9.009], [0.982, 4.812, 9.094], [6.565, 2.764, 9.659], [3.977, 2.327, 7.675], [1.936, 8.404, 8.063], [6.948, 1.527, 6.385], [3.778, 1.772, 4.345], [6.166, 6.01, 6.169], [4.65, 8.822, 10.594], [4.976, 4.928, 3.524], [1.192, 1.167, 6.702], [8.175, 9.467, 1.952], [8.591, 8.978, 5.832], [2.757, 10.193, 2.332], [6.835, 1.757, 2.687], [5.714, 8.605, 3.397], [2.283, 4.082, 1.474], [9.649, 2.535, 1.054], [4.296, 5.715, 9.407]], "Zn": [[2.361, 7.068, 2.2], [8.213, 4.936, 3.185], [1.644, 0.603, 10.086]]}}, "run_times": ["r²SCAN response to a field in our DFT code, 4 runs (98 to 101 atoms): 27 to 29 s each on one H100."]}